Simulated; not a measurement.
{"formula": "HgCd2S3", "space_group": "Cmc2_1", "property": "point defect", "of": {"defect": "S vacancy", "site": ["S", "4a", 0, 0.1683, 0.6216]}, "method": {"name": "r²SCAN+rVV10 supercell at one k-point, searched from several starting structures in PBEsol, corrected for its size, and set against HSE06's band edges", "program": "VASP 6.6.1, with our DFT code for the band edges and the permittivity, and pydefect 0.10.1 for the correction", "known_error": "Seven anion vacancies' levels were 0.6 eV from measured ones on average; formation energies were 0.5 eV off for Schottky and Frenkel pairs, nearly all in halides, and a like calculation of neutral oxygen vacancies was 0.8 eV off."}, "notes": ["Only the nearest neighbours are listed, so longer bonds may be left out.", "The remaining notes are on the crystal's structure and ground state.", "Without spin–orbit coupling, a narrow gap in r²SCAN+rVV10 of a compound of Sb, Te, Hg or Tl can be too wide as well as too narrow."], "caution": "Some of these results are doubtful; see the notes after them.", "values": {"host_band_gap_eV": 1.61, "stable_charges": [2, 0], "further_charges_may_be_stable": true, "transition_levels": [{"charges": "+2/0", "above_valence_band_eV": 0.71, "below_conduction_band_eV": 0.91}], "formation_energy_with_fermi_level_at_valence_band_top_eV": {"+2": -0.09, "0": 1.32}, "formation_energy_with_fermi_level_in_mid_gap_eV": 1.32, "growth_for_these_energies": {"favours_the_defect": "most", "chemical_potentials_from_elements_at_0_K_eV": {"S": -0.48}, "in_equilibrium_with": ["the phases into which the crystal would decompose, in its place", "elemental Hg", "solid HgS from the Materials Project"]}, "opposite_growth": {"chemical_potentials_from_elements_at_0_K_eV": {"S": 0.0}, "in_equilibrium_with": ["the phases into which the crystal would decompose, in its place", "elemental S"], "adds_to_formation_energy_eV": 0.48}}, "structure": {"cell": {"a": 12.447, "b": 7.189, "c": 6.767}, "sites": [["Hg", "4a", 0, 0.1678, 0], ["Cd", "8b", 0.1669, 0.3331, 0.4997], ["S", "4a", 0, 0.1683, 0.6216], ["S", "8b", 0.1679, 0.3351, 0.125]], "relaxed_in": "r²SCAN+rVV10", "starting_structure": "a calculated one from the Alexandria database"}, "ground_state": {"method": "r²SCAN+rVV10", "program": "our DFT code", "energy_above_hull_meV_per_atom": 17, "magnetic_order": "none"}, "notes_on_the_results": {"notes": ["Charges from +2 to 0 were calculated, in a supercell of 48 atoms whose images lie 9.9 Å apart. There, at one mean-value k-point, away from Γ, VASP relaxed nine defect structures with PBEsol, and then, with r²SCAN+rVV10, the best at each charge that the defect held. A relaxation stops, often at its first step in the second functional, once it is predicted to gain under 4 meV more in the first or 8 meV in the second, and that gain is counted. One that runs out of steps may have up to 50 meV left. The size correction (after Kumagai and Oba) uses a static permittivity of 11.0 to 12.2 by axis. Of two sites it is on the one that is lowest at a charge of +2, by 0.17 eV in PBEsol. Its other charges were started only there, and on another site its levels may differ.", "Aligned by the mean electrostatic potential, HSE06's valence-band top lies 0.36 eV below r²SCAN+rVV10's, and its conduction-band bottom 0.28 eV above r²SCAN+rVV10's, whose gap is 0.98 eV with the supercell's settings. These values leave out spin–orbit coupling, which narrows the ground state's gap by 0.02 eV. Unless it is said below, a deep level stays put while those edges move, so its depth changes by that edge's shift.", "The level (+2/0) takes more than one electron at once, and there the charge +1 lies at most 0.71 eV higher (which is what a free hole adds to the charge of 0), so the size of any negative U isn't known.", "At a charge of +2, its 2 nearest Cd (at first 2.53 Å away) move about 0.6 Å outwards, and its 2 nearest Hg (at first 2.56 Å away) move about 0.6 Å outwards. At a charge of 0, one Hg atom nearby moves 1.3 Å towards the site, and then has 3 S at 2.90 to 2.95 Å and 2 Cd at 2.94 Å.", "These energies put the crystal 17 meV per atom above its competing phases of other formulas, which is within the functional's error, so it is taken as level with them, which narrows the chemical potentials' range or fixes them.", "No run was made at a negative charge, since the search stops where PBEsol shows no level of the defect's own for more electrons, so such a state isn't ruled out.", "With the Fermi level less than 0.05 eV above the valence-band top its energy is below zero, so it would form until it had pushed the Fermi level back."]}, "run_times": {"this_property": ["Our DFT code, r²SCAN single point, 2 runs (12 atoms): 9 s (36 k-points) and 24 s (128 k-points) on 4 vCPUs (AMD EPYC).", "Our DFT code, r²SCAN single point with band energies, 2 runs (12 atoms, 36 k-points): 11 s (bands at 4 k-points) and 29 s (bands at 55 k-points) on 4 vCPUs (AMD EPYC).", "Our DFT code, HSE06 single point (12 atoms, 64 k-points): 2.5 min on 16 vCPUs (Intel Xeon).", "Our DFT code, r²SCAN single point with band energies (12 atoms, 64 k-points, bands at 4 k-points): 25 s on 4 vCPUs (Intel Xeon).", "Our DFT code, r²SCAN DFPT Γ-point phonons, permittivity and Born charges with their ground state (12 atoms, 96 k-points, 336-point k-mesh for the density and further k-points of its own for the field's response): 4.8 min on 16 vCPUs (Intel Xeon).", "pydefect, finite-size charge corrections, 7 runs: 1 to 2 s each on 4 vCPUs (AMD EPYC), summing to 12 s.", "Its runs, timed or not, include those on the perfect crystal, and any on an element, but not those behind its hull of competing phases."]}}